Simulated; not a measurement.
{"formula": "Tl3AcAs2O6", "space_group": "P-3m1", "property": "band gap", "method": {"name": "HSE06, without phonons or spin–orbit coupling, but for the values that name the coupling", "program": "dft", "known_error": "In our tests on 56 compounds of Tl, Pb or Bi, HSE06 without spin–orbit coupling missed the measured gap by 0.5 eV on average, and was usually too wide."}, "notes": ["The change that spin–orbit coupling makes to the gap is from HSE06 made self-consistent with it.", "In our tests on 16 gaps under 4 eV, HSE06 with the coupling was 0.2 eV narrower than measured on average, and it can be 1 eV narrower in an ionic crystal."], "structure": {"cell": {"a": 6.161, "c": 7.306}, "sites": [["Tl", "1a", 0, 0, 0], ["Tl", "2d", "1/3", "2/3", 0.3279], ["Ac", "1b", 0, 0, 0.5], ["As", "2d", "1/3", "2/3", 0.8126], ["O", "6i", 0.1872, 0.8128, 0.6997]], "relaxed_in": "r²SCAN", "starting_structure": "a calculated one from the Alexandria database"}, "values": {"band_gap_eV": 3.66, "gap_type": "indirect, but nearly direct", "valence_top_at": "M", "conduction_bottom_at": "L", "least_direct_gap_eV": 3.68, "least_direct_gap_at": "M", "band_gap_with_spin_orbit_eV": 3.36, "gap_type_with_spin_orbit": "indirect", "least_direct_gap_with_spin_orbit_eV": 3.46}, "ground_state": {"method": "r²SCAN", "program": "dft", "energy_above_hull_meV_per_atom": 61, "band_gap_eV": 3.07, "band_gap_with_spin_orbit_eV": 2.75, "magnetic_order": "none"}, "run_times": {"this_property": ["HSE06 single point with band energies, 2 runs (12 atoms, 18 k-points): 14 s (bands at 2 k-points) and 33 s (bands at 3 k-points) on 16 vCPUs (Intel Xeon).", "HSE06+SOC single point with band energies (12 atoms, 18 k-points, bands at 3 k-points): 5.6 min on 32 vCPUs (Intel Xeon).", "Together these used 3.2 vCPU-hours."]}}